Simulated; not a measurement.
{"formula": "Pd8BiTe2", "space_group": "C2/m", "property": "relaxed structure and formation energy", "method": {"name": "r²SCAN", "program": "dft", "known_error": "On compounds other than oxides and halides in our tests, it missed measured formation enthalpies by 0.06 eV per atom and volumes by 1.6% on average. Its competing phases and elements may have used any of our builds. Put on one zero, their energies agreed within 0.13 meV per atom in nine of ten, but about one magnetic run in fifty ended in another state."}, "notes": ["A learned potential took the relaxation's first steps, and DFT finished it. No distortion of lower symmetry was looked for, except any that an order of spins or orbitals brings, so the crystal may be unstable against one.", "The values with spin–orbit coupling rest on a further run, with no atom moved. All the others leave it out. In our tests on four compounds of Pb, formation energies lay 0.12 eV per atom below measured enthalpies on average without the coupling, and 0.03 below with it.", "The hull is built from a list of measured and predicted phases of these elements, in the same method. Most of those were relaxed by a learned potential and then loosely by DFT, which in a few left the potential's cell as it was.", "In our tests the cohesive energies of 22 transition metals missed by 0.4 eV per atom on average, and a compound carries its elements' errors in proportion.", "Without spin–orbit coupling, which lowers free atoms of Tl, Pb, Bi and Po, the cohesive energy is too high.", "The states at the Fermi level are averaged over about 0.1 eV.", "A label such as Pd1 counts that element's sites, in the structure's order.", "The formation energy is relative to fcc Pd (ferromagnetic in r²SCAN, unlike the real metal; the moments lower that metal by about 10 meV per Pd atom), rhombohedral Bi and trigonal Te.", "Our list of phases has no other structure of this formula, so none was compared."], "values": {"formation_energy_eV_per_atom": -0.268, "energy_above_hull_meV_per_atom": 19, "cohesive_energy_eV_per_atom": 3.87, "band_gap_eV": 0.0, "states_at_fermi_level_per_eV_per_atom": 0.41, "unenhanced_sommerfeld_coefficient_mJ_per_K2_per_mol_of_atoms": 0.96, "density_g_per_cm3": 11.28, "volume_Å3_per_atom": 17.61, "magnetic_order": "none", "formation_energy_with_spin_orbit_eV_per_atom": -0.239, "band_gap_with_spin_orbit_eV": 0.0, "states_at_fermi_level_with_spin_orbit_per_eV_per_atom": 0.42, "dimensions_of_bonding": 3, "is_polar": false, "nearest_neighbours_Å": {"Pd–Te": 2.6, "Pd–Bi": 2.81}, "neighbours": {"Pd1": "2 Te at 2.71 Å, 1 Bi at 2.81 Å and 8 Pd at 2.84 to 2.97 Å", "Pd2": "3 Te (1 at 2.72 and 2 at 2.75 Å), 8 Pd at 2.88 to 3.10 Å and 1 Bi at 2.97 Å", "Pd3": "3 Te (1 at 2.77 and 2 at 3.19 Å), 7 Pd at 2.89 to 3.10 Å and 2 Bi at 2.98 Å [1 more Te at 3.79 Å]", "Pd4": "1 Te at 2.60 Å, 9 Pd at 2.84 to 3.00 Å and 2 Bi at 2.86 Å", "Bi": "12 Pd at 2.81 to 2.98 Å [cuboctahedron]", "Te": "9 Pd (7 at 2.60 to 2.77 and 2 at 3.19 Å)"}, "lowest_mixture_of_other_formulas": [{"formula": "Pd5Bi", "space_group": "C2/m", "share_of_atoms": 0.545, "formation_energy_eV_per_atom": -0.195, "structure_is_from": "Alexandria"}, {"formula": "Pd3Te2", "space_group": "R32", "share_of_atoms": 0.455, "formation_energy_eV_per_atom": -0.398, "structure_is_from": "OQMD"}], "energy_above_that_mixture_meV_per_atom": 19}, "structure": {"cell": {"a": 15.391, "b": 4.164, "c": 6.367, "beta": 108.33}, "sites": [["Pd", "4i", 0.0868, 0, 0.4592], ["Pd", "4i", 0.1816, 0, 0.9284], ["Pd", "4i", 0.3596, 0, 0.8001], ["Pd", "4i", 0.462, 0, 0.2654], ["Bi", "2a", 0, 0, 0], ["Te", "4i", 0.3055, 0, 0.342]], "relaxed_in": "r²SCAN", "before_relaxation": {"source": "a calculated one from the Alexandria database", "space_group": "C2/m", "cell": {"a": 15.259, "b": 4.162, "c": 6.537, "beta": 108.51}, "sites": [["Pd", "4i", 0.0883, 0, 0.4569], ["Pd", "4i", 0.1801, 0, 0.9229], ["Pd", "4i", 0.3533, 0, 0.7938], ["Pd", "4i", 0.462, 0, 0.2665], ["Bi", "2a", 0, 0, 0], ["Te", "4i", 0.3012, 0, 0.3395]]}}, "notes_on_the_results": {"notes": ["Through its 2 Te, Pd1 shares edges with 2 Pd, and corners with 12 Pd (Pd–Te–Pd 65 to 162°). Through their 3 Te, Pd2 and Pd3 each share edges with 4 Pd, and corners with 16 Pd (Pd–Te–Pd 58 to 162°). Through its 1 Te, Pd4 shares corners with 8 Pd (Pd–Te–Pd 68 to 130°). That count leaves out Bi.", "The relaxed crystal is itself among the listed phases, one from Alexandria.", "No lower state came from starting with parallel spins."]}, "run_times": {"relaxation_and_ground_state": ["The learned potential PET-MAD, first guess at the structure, which DFT may not use (11 atoms): 11 s on 4 vCPUs (Intel Xeon).", "r²SCAN single point, 2 runs (11 atoms): 14 s (200 k-points, light settings) and 18 s (48 k-points, spin-polarised) on 4 vCPUs (AMD EPYC).", "r²SCAN single point, 3 runs (11 atoms): from 10 s (200 k-points, spin-polarised, light settings) to 13 s (450 k-points) on 16 vCPUs (AMD EPYC), summing to 35 s.", "r²SCAN relaxation (11 atoms, 200 k-points, 6 steps): 14 s on 16 vCPUs (AMD EPYC).", "r²SCAN single point with band energies (11 atoms, 240 k-points, bands at 348 k-points): 18 s on 16 vCPUs (AMD EPYC).", "r²SCAN single point with density of states (11 atoms, 135 k-points, 1,080-point k-mesh for the density of states): 13 s on 16 vCPUs (AMD EPYC).", "r²SCAN+SOC single point with density of states (11 atoms, 135 k-points, 1,080-point k-mesh for the density of states): 69 s on 16 vCPUs (AMD EPYC).", "Together these used 43 vCPU-minutes."]}}